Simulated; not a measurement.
{"formula": "Ni2HTeO6", "space_group": "P1", "property": "magnetic ground state among collinear orders", "method": {"name": "r²SCAN+U (U = 2.4 eV on Ni)", "program": "dft", "known_error": "On oxides and halides with a U in our tests, it told rightly whether a magnet has a net moment or is an antiferromagnet in 158 of 184, missed measured ordered moments by 0.3 μB on average, and gave an order to 10 of 11 that really have none. Its competing phases and elements may have used any of our builds. Put on one zero, their energies agreed within 0.13 meV per atom in nine of ten, but about one magnetic run in fifty ended in another state."}, "notes": ["The moments are spins alone, and a site's is that within a sphere whose radius is about 0.4 of its atom's shortest bond.", "A label such as Ni1 counts that element's sites, in the structure's order.", "The values with spin–orbit coupling rest on a further run, with no atom moved and the spins started along c. All the others leave it out.", "In our tests on oxides of divalent Mn or Ni, the gap in r²SCAN with a U was mostly too narrow, by up to 1.8 eV."], "caution": "Some of these results are doubtful; see the notes after them.", "values": {"magnetic_order": "antiferromagnetic", "kind_of_order_is_decided_in_this_method": true, "net_moment_μB_per_formula_unit": 0.0, "site_moments_μB": {"Ni1": [1.67, -1.67], "Ni2": [1.1, -1.1], "O2": [0.03, -0.03], "O6": [0.06, -0.06]}, "with_spin_orbit": {"sizes_of_spin_moments_μB": {"Ni": {"from": 1.1, "to": 1.66}}}, "without_it_on_the_same_k_points": {"sizes_of_spin_moments_μB": {"Ni": {"from": 1.1, "to": 1.67}}}, "list_of_orders": [{"order": "the ground state's order (spins opposed in none of the Ni1–Ni2 pairs at 3.56 Å, none at 3.59 Å, all at 3.68 Å, none at 3.75 Å, none at 3.83 Å and all at 4.12 Å)", "energy_meV_per_magnetic_atom": -12.1}, {"order": "spins opposed in none of the Ni1–Ni2 pairs at 3.56 Å, all at 3.59 Å, all at 3.68 Å, all at 3.75 Å, none at 3.83 Å and all at 4.12 Å", "energy_meV_per_magnetic_atom": -6.8}, {"order": "spins opposed in all of the Ni1–Ni2 pairs at 3.56 Å, all at 3.59 Å, none at 3.68 Å, none at 3.75 Å, none at 3.83 Å and all at 4.12 Å", "energy_meV_per_magnetic_atom": -2.6}, {"order": "spins opposed in all of the Ni1–Ni2 pairs at 3.56 Å, all at 3.59 Å, all at 3.68 Å, none at 3.75 Å, none at 3.83 Å and none at 4.12 Å", "energy_meV_per_magnetic_atom": -1.2}, {"order": "parallel spins", "energy_meV_per_magnetic_atom": 0}, {"order": "spins opposed in all of the Ni1–Ni2 pairs at 3.56 Å, none at 3.59 Å, all at 3.68 Å, none at 3.75 Å, all at 3.83 Å and all at 4.12 Å", "energy_meV_per_magnetic_atom": 5.0}]}, "structure": {"cell": {"a": 4.903, "b": 5.102, "c": 5.464, "alpha": 63.99, "beta": 89.53, "gamma": 60.98}, "sites": [["Ni", "1a", 0, 0, 0], ["Ni", "1a", 0.4673, 0.0499, 0.4532], ["H", "1a", 0.392, 0.522, 0.7057], ["Te", "1a", 0.7917, 0.4082, 0.4036], ["O", "1a", 0.0806, 0.2093, 0.2108], ["O", "1a", 0.1859, 0.2143, 0.6678], ["O", "1a", 0.4047, 0.5291, 0.2003], ["O", "1a", 0.5852, 0.5346, 0.6937], ["O", "1a", 0.7173, 0.8615, 0.2277], ["O", "1a", 0.8322, 0.9707, 0.6583]], "relaxed_in": "r²SCAN+U (U = 2.4 eV on Ni)", "starting_structure": "a calculated one from the Alexandria database"}, "ground_state": {"method": "r²SCAN+U", "program": "dft", "energy_above_hull_meV_per_atom": 80}, "notes_on_the_results": {"notes": ["By their coarse meshes of k-points, the list's energies can be several meV off.", "Spins are parallel out to 3.58 Å, and opposed in all of the Ni1–Ni2 pairs at 3.70 Å and in none at 3.74 Å. The spins form alternating (010) layers, 3.9 Å apart. The pairs that O bridges at over 140° are Ni–O–Ni at 3.82 Å (144°), all parallel; and Ni–O–Ni at 4.12 Å (141°), all opposed.", "This is the lowest state found from 17 collinear starts. The list's distances and energies, per Ni, are from rougher runs with fewer k-points, on the structure relaxed from parallel spins. With the two compared states relaxed and with the full k-points, this state lies 12.8 meV per Ni below parallel spins. The list leaves out further states, from −0.8 up.", "The electrons with a U may settle in several states, and this is the lowest that a search found in this cell."]}}